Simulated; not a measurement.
{"formula": "V2Pd8Ag", "space_group": "C2/m", "property": "orbital make-up of the electronic states", "method": {"name": "r²SCAN, with Löwdin's projections of the states", "program": "our DFT code", "known_error": "In our tests on 61 crystals, our DFT code and VASP agreed within 0.05 eV on a centre and 1 point on a share nine times in ten, but another choice of orbitals often changes a share by 10 to 60% of itself, and typically moves a centre by 0.1 eV, or by 0.3 for an early metal's d and 0.7 for a metal's p."}, "notes": ["Our DFT code projects the states on free atoms' orbitals, made orthogonal by Löwdin's method, and our own script averages over energy, so counts and shares are approximate.", "A shell's centre is the mean energy of the middle 80% of its filled states, over all its element's atoms, and its marks are the means around their 10% and 90% points. Its count includes its share of the bonds, so a formally empty shell has one too.", "Energies are from the Fermi level, and states are counted down to −12 eV, or −17 for V 3d. A shell may have gaps between its marks, so its centre is a mean and needn't be a level. Weight in a distant band can pull a mark far out, and the centre too.", "Densities of states are of both spins, and are converged to about 5%, except beside narrow peaks and in dips. Those at the Fermi level are averaged over about 0.1 eV, so beside a steep edge they take in its tail.", "The rest of the states lies in shells that aren't named, such as most elements' outer s, or in no orbital, as between the atoms. Most metals' empty p shells aren't projected on, so their neighbours' counts and shares take in part of that weight.", "The remaining notes are on the crystal's structure and ground state.", "r²SCAN can give a metal moments that are too large, or that the real one lacks, and can choose the wrong order."], "caution": "The crystal's structure or ground state is in some doubt; see the notes after the results.", "structure": {"cell": {"a": 13.966, "b": 3.933, "c": 6.213, "beta": 106.11}, "sites": [["V", "4i", 0.2747, 0, 0.3524], ["Pd", "4i", 0.0999, 0, 0.464], ["Pd", "4i", 0.183, 0, 0.9155], ["Pd", "4i", 0.3547, 0, 0.7969], ["Pd", "4i", 0.4523, 0, 0.2769], ["Ag", "2a", 0, 0, 0]], "relaxed_in": "r²SCAN", "starting_structure": "a calculated one from the Alexandria database"}, "values": {"filled_shells": {"V 3d": {"electrons_per_atom": 3.6, "centre_eV": -2.12, "lower_mark_eV": -4.6, "upper_mark_eV": -0.3}, "Pd 4d": {"electrons_per_atom": 9.3, "centre_eV": -2.95, "lower_mark_eV": -4.9, "upper_mark_eV": -1.0}, "Ag 4d": {"electrons_per_atom": 9.8, "centre_eV": -4.49, "lower_mark_eV": -5.5, "upper_mark_eV": -2.3}}, "states_at_the_fermi_level_per_eV_per_atom": 0.76, "mean_states_per_eV_per_atom_in_ranges_from_the_fermi_level": {"−1.5 to 0 eV": 1.13, "−0.3 to 0 eV": 0.74, "0 to 0.3 eV": 0.79, "0 to 1.5 eV": 0.73}, "shares_at_the_fermi_level_percent": {"Pd 4d": 42, "V 3d": 41, "Ag 4d": 1, "the rest": 16}, "states_at_the_fermi_level_per_eV_per_atom_of_its_element": {"V 3d": 1.71, "Pd 4d": 0.44, "Ag 4d": 0.1}}, "ground_state": {"method": "r²SCAN", "program": "our DFT code", "energy_above_hull_meV_per_atom": 28, "magnetic_order": "ferromagnetic", "kind_of_order_is_decided_in_this_method": false}, "notes_on_the_results": {"notes": ["Within 1.5 eV of the Fermi level the density of states, per eV and atom and averaged over about 0.1 eV, is highest (1.62) at the lower end of that range. Within 1.5 eV of the Fermi level it is lowest (0.56) at the upper end of that range.", "The remaining notes are on the crystal's structure and ground state.", "The magnetic order is undecided, since the lowest states are too close to rank with confidence."]}, "run_times": {"this_property": ["Our DFT code, r²SCAN single point with density of states (11 atoms, 600 k-points, 3,179-point k-mesh for the density of states, spin-polarised): 4.8 min on 16 vCPUs (Intel Xeon)."]}}